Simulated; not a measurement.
{"formula": "Sc6NS2", "space_group": "P2_1/c", "property": "orbital make-up of the electronic states", "method": {"name": "r²SCAN, with Löwdin's projections of the states", "program": "our DFT code", "known_error": "In our tests on 61 crystals, our DFT code and VASP agreed within 0.05 eV on a centre and 1 point on a share nine times in ten, but another choice of orbitals often changes a share by 10 to 60% of itself, and typically moves a centre by 0.1 eV, or by 0.3 for an early metal's d and 0.7 for a metal's p."}, "notes": ["Our DFT code projects the states on free atoms' orbitals, made orthogonal by Löwdin's method, and our own script averages over energy, so counts and shares are approximate.", "A shell's centre is the mean energy of the middle 80% of its filled states, over all its element's atoms, and its marks are the means around their 10% and 90% points. Its count includes its share of the bonds, so a formally empty shell has one too.", "What a shell has below the lowest energy that is counted, as in the 2s bands of N, O and F, is left out, so its count can be short.", "Energies are from the Fermi level, and states are counted down to −12 eV. A shell may have gaps between its marks, so its centre is a mean and needn't be a level. Weight in a distant band can pull a mark far out, and the centre too.", "Densities of states are of both spins, and are converged to about 5%, except beside narrow peaks and in dips. Those at the Fermi level are averaged over about 0.1 eV, so beside a steep edge they take in its tail.", "The rest of the states lies in shells that aren't named, such as most elements' outer s, or in no orbital, as between the atoms. Most metals' empty p shells aren't projected on, so their neighbours' counts and shares take in part of that weight.", "The d shell of Sc is wide enough to take in part of the neighbours' states, so its weight in the filled states and at the Fermi level can be too high."], "structure": {"cell": {"a": 5.881, "b": 6.405, "c": 9.966, "beta": 120.28}, "sites": [["Sc", "4e", 0.0768, 0.0323, 0.2401], ["Sc", "4e", 0.2095, 0.6924, 0.0647], ["Sc", "4e", 0.3731, 0.1821, 0.0517], ["N", "2a", 0, 0, 0], ["S", "4e", 0.3408, 0.1259, 0.7774]], "relaxed_in": "r²SCAN", "starting_structure": "a calculated one from the Alexandria database"}, "values": {"filled_shells": {"Sc 3d": {"electrons_per_atom": 1.8, "centre_eV": -1.6, "lower_mark_eV": -5.5, "upper_mark_eV": -0.2}, "N 2p": {"electrons_per_atom": 4.3, "centre_eV": -4.11, "lower_mark_eV": -5.0, "upper_mark_eV": -3.5}, "S 3p": {"electrons_per_atom": 4.7, "centre_eV": -5.59, "lower_mark_eV": -6.3, "upper_mark_eV": -4.5}}, "states_at_the_fermi_level_per_eV_per_atom": 0.75, "mean_states_per_eV_per_atom_in_ranges_from_the_fermi_level": {"−1.5 to 0 eV": 0.76, "−0.3 to 0 eV": 0.97, "0 to 0.3 eV": 0.54, "0 to 1.5 eV": 0.71}, "shares_at_the_fermi_level_percent": {"Sc 3d": 86, "S 3p": 2, "N 2p": 1, "the rest": 11}, "states_at_the_fermi_level_per_eV_per_atom_of_its_element": {"Sc 3d": 0.96, "N 2p": 0.07, "S 3p": 0.058}}, "ground_state": {"method": "r²SCAN", "program": "our DFT code", "energy_above_hull_meV_per_atom": 81, "magnetic_order": "none"}, "notes_on_the_results": {"notes": ["Within 1.5 eV of the Fermi level the density of states, per eV and atom and averaged over about 0.1 eV, is highest (1.10) at −0.25 eV. It stays above half of that from −1.13 to +0.13 eV. Within 1.5 eV of the Fermi level it is lowest (0.32) at the lower end of that range."]}, "run_times": {"this_property": ["Our DFT code, r²SCAN single point with density of states (18 atoms, 144 k-points, 880-point k-mesh for the density of states): 63 s on 16 vCPUs (AMD EPYC)."]}}